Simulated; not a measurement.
{"formula": "Co3Sn2S2", "space_group": "R-3m", "property": "relaxed structure and ground state", "method": {"name": "PBEsol", "program": "dft", "in_general": "The crystal is relaxed with density functional theory in a plane-wave PAW code, using PBEsol, a GGA functional, with spin. DFT starts from a learned potential's guess (PET-MAD or PET-OMat) where that lies near the starting structure, and from the starting structure too where the guess goes far. A few collinear magnetic orders are tried wherever a moment survives, and the relaxation keeps the starting symmetry unless such an order lowers it. All this is at 0 K, for perfectly ordered crystals, without zero-point energy, spin–orbit coupling, a Hubbard U or long-range dispersion forces.", "caveats": ["The ground state's runs didn't search the filling of the open d or f shell, so a state of lower energy, perhaps with a gap, may have been missed."]}, "caution": "Some of these results are doubtful; see the notes after them.", "values": {"volume_Å3_per_atom": 14.99, "density_g_per_cm3": 7.57, "formation_energy_eV_per_atom": -0.441, "band_gap_eV": 0.0, "magnetic_order": "ferromagnetic", "net_spin_moment_μB_per_formula_unit": 0.99, "largest_atomic_spin_moment_μB": 0.34}, "structure": {"cell": {"a": 5.294, "c": 12.97}, "sites": [["Co", "9d", 0.5, 0, 0.5], ["Sn", "3a", 0, 0, 0], ["Sn", "3b", 0, 0, 0.5], ["S", "6c", 0, 0, 0.2817]], "relaxed_in": "PBEsol", "starting_structure": "a measured one from the Crystallography Open Database", "before_relaxation": {"space_group": "R-3m", "cell": {"a": 5.357, "c": 13.127}, "sites": [["Co", "9d", 0.5, 0, 0.5], ["Sn", "3a", 0, 0, 0], ["Sn", "3b", 0, 0, 0.5], ["S", "6c", 0, 0, 0.283]]}}, "measured": ["Measured at an unlisted temperature: a = 5.357 Å and c = 13.127 Å (Solid State Sciences 11, 513, 2009; COD 1528948). The relaxed volume is 3.5% smaller. In the measured cell, the relaxed fractional coordinates put every atom within 0.02 Å of its measured place."], "notes_on_the_results": {"notes": ["Relaxed Co₃Sn₂S₂: space group R-3m, 7 atoms in the primitive cell, 14.99 Å³ per atom, 7.57 g/cm³", "Neighbours: Co has 2 S at 2.14 Å (180° apart), 4 Co at 2.65 Å and 4 Sn at 2.65 Å. Sn1 has 6 Co at 2.65 Å and 6 S at 3.13 Å [2 more S at 3.65 Å]. Sn2 has 6 Co at 2.65 Å and 2 S at 2.83 Å. S has 3 Co at 2.14 Å and 4 Sn (1 at 2.83 and 3 at 3.13 Å). The shortest Sn–Sn distance is 3.74 Å.", "Formation energy: −0.441 eV per atom, from ferromagnetic hcp Co (space group P6_3/mmc), white Sn (space group I4_1/amd; PBEsol puts this form 26 meV per atom lower than grey Sn) and orthorhombic S₈ (space group Fddd).", "Magnetism: ferromagnetic, with a net moment of 0.99 μB per formula unit (μ₀M = 0.110 T). The moments within atomic spheres, whose radii are about 0.4 of each atom's shortest bond and so grow with it, are Co 0.34 μB. DFT often gives a metal weak moments that the real one lacks, so these may not be real.", "This is the lowest state found from eight collinear starts. On the structure relaxed from parallel spins, rougher runs with fewer k-points give the states these energies in meV per Co, by the share of Co–Co pairs that are opposed: parallel, 0; half at 4.58 Å (0.2 μB on Co), +8.2; all at 4.58 Å (0.2 μB on only 2/3 of the Co), +9.6; no moments, +10.9. With the full k-points, and relaxed only where that promised a gain, the best other state lies 8.7 meV per Co higher.", "Band gap (PBEsol): none, so it is a metal. The density of states at the Fermi level, averaged over about 0.1 eV, is 0.36 per eV per atom. Its spin polarisation is 57%, in favour of the majority spin. It is on the verge of being a half-metal, and isn't counted as one: the minority spin has a gap of 0.33 eV, with the Fermi level within 0.05 eV of its upper edge."]}, "run_times": {"this_calculation": ["PBEsol single point, 7 runs: from 9 s (7 atoms, 7×7×7 k-mesh, light settings) to 40 s (7 atoms, 1,024 k-points, spin-polarised) on 4 vCPUs (Intel Xeon), summing to 2.4 min.", "PBEsol single point, 5 runs (14 atoms, spin-polarised): from 10 s (512 k-points) to 30 s (200 k-points, light settings) on 16 vCPUs (Intel Xeon), summing to 1.8 min.", "PBEsol relaxation (7 atoms, 7×7×7 k-mesh, spin-polarised, 6 steps): 31 s on 4 vCPUs (Intel Xeon).", "PBEsol single point (7 atoms, 7×7×7 k-mesh, spin-polarised, light settings): 42 s on 4 vCPUs (Intel Xeon).", "PBEsol single point with band energies (7 atoms, 1,024 k-points, bands at 209 k-points, spin-polarised): 19 s on 16 vCPUs (Intel Xeon).", "PBEsol single point with band energies, 2 runs (7 atoms, 1,024 k-points, spin-polarised): 30 s (bands at 38 k-points) and 40 s (bands at 71 k-points) on 4 vCPUs (Intel Xeon).", "Together these used 53 vCPU-minutes."]}}